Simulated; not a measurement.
{"formula": "Sc3InS6", "space_group": "R3", "property": "Seebeck coefficient against doping and temperature", "of": {"carriers": "holes"}, "method": {"name": "Boltzmann equation at a constant relaxation time, on HSE06's bands with spin–orbit coupling, as our own script fitted them to its levels and r²SCAN's", "program": "The DFT code and BoltzTraP2 26.3.1", "known_error": "In our only tests with gaps over 1 eV in r²SCAN, on three oxides and TiCoSb, whose gaps reach 2.2 eV, it fell short of all 14 measured coefficients, typically by a third."}, "notes": ["BoltzTraP2 interpolated the bands from 293 k-points that symmetry leaves distinct, and misses further points near the edges by about 2 meV.", "Each mass is that of one parabolic band with as many holes and the same conductivity or Seebeck coefficient.", "The values without an axis are for grains of all orientations side by side.", "While one sign of carrier conducts, the coefficient depends on how the relaxation time changes with energy, and not on its length. The second set of values has scattering in proportion to the density of states, which in doped crystals missed measurements by more, nearly always falling short, and sometimes had the wrong sign.", "Doping only moves the Fermi level in the static crystal's bands, which is crude at 10²¹ per cm³. Phonon drag and polarons are left out, and whether the crystal can be so doped or so heated isn't calculated.", "The remaining notes are on the crystal's structure and ground state.", "The gap in r²SCAN is typically 20 to 30% too narrow, by our tests."], "values": {"net_doping_per_cm3": [1e+18, 1e+19, 1e+20, 1e+21], "seebeck_coefficient_microvolt_per_K": {"300 K": [480, 291, 148, 73], "600 K": [642, 445, 264, 129], "900 K": [728, 530, 338, 169]}, "seebeck_coefficient_with_scattering_by_density_of_states_microvolt_per_K": {"300 K": [382, 191, 50, 16], "600 K": [512, 315, 138, 37], "900 K": [598, 400, 211, 67]}, "seebeck_coefficient_by_axis_microvolt_per_K": {"a": {"300 K": [516, 325, 167, 68], "600 K": [658, 460, 273, 123], "900 K": [731, 533, 338, 164]}, "c": {"300 K": [447, 257, 119, 82], "600 K": [618, 422, 249, 141], "900 K": [723, 526, 336, 179]}}, "conductivity_over_relaxation_time_1e18_per_ohm_m_s": {"300 K": [0.033, 0.32, 2.6, 18], "600 K": [0.023, 0.23, 2.1, 17], "900 K": [0.018, 0.18, 1.7, 15]}, "conductivity_over_relaxation_time_by_axis_1e18_per_ohm_m_s": {"a": {"300 K": [0.024, 0.24, 2.3, 19], "600 K": [0.021, 0.21, 2.0, 17], "900 K": [0.017, 0.17, 1.6, 14]}, "c": {"300 K": [0.051, 0.48, 3.1, 18], "600 K": [0.027, 0.27, 2.4, 18], "900 K": [0.02, 0.2, 1.9, 16]}}, "fermi_level_below_the_valence_band_top_eV": {"300 K": [-0.08, -0.01, 0.07, 0.21], "600 K": [-0.24, -0.12, 0.01, 0.18], "900 K": [-0.43, -0.25, -0.07, 0.14]}, "conductivity_mass_in_electron_masses": {"300 K": [0.86, 0.89, 1.1, 1.5], "600 K": [1.2, 1.2, 1.3, 1.7], "900 K": [1.6, 1.6, 1.6, 1.9]}, "seebeck_mass_in_electron_masses": {"300 K": [0.9, 0.95, 1.3, 2.5], "600 K": [1.6, 1.6, 1.8, 2.5], "900 K": [2.0, 2.1, 2.1, 2.4]}, "highest_power_factor_over_relaxation_time_1e10_W_per_m_K2_s": {"300 K": 9.8, "600 K": 28, "900 K": 42}, "doping_at_that_power_factor_per_cm3": {"300 K": 1e+21, "600 K": 1e+21, "900 K": 1e+21}, "seebeck_coefficient_at_that_power_factor_microvolt_per_K": {"300 K": 73, "600 K": 129, "900 K": 169}, "with_a_coefficient_of_at_least_100_microvolt_per_K": {"highest_power_factor_over_relaxation_time_1e10_W_per_m_K2_s": {"300 K": 7.6}, "doping_at_that_power_factor_per_cm3": {"300 K": 4e+20}, "seebeck_coefficient_at_that_power_factor_microvolt_per_K": {"300 K": 100}}, "gap_of_these_bands_eV": 2.38}, "structure": {"cell": {"a": 6.495, "c": 17.626}, "sites": [["Sc", "3a", 0, 0, 0], ["Sc", "3a", 0, 0, 0.1958], ["Sc", "3a", 0, 0, 0.5049], ["In", "3a", 0, 0, 0.7017], ["S", "9b", 0.0015, 0.69, 0.5972], ["S", "9b", 0.0107, 0.3102, 0.0975]], "relaxed_in": "r²SCAN", "starting_structure": "a calculated one from the Alexandria database"}, "ground_state": {"method": "r²SCAN", "program": "dft", "energy_above_hull_meV_per_atom": 45, "magnetic_order": "none"}, "notes_on_the_results": {"notes": ["The bands are r²SCAN's, corrected by a fit to HSE06's own levels at 41 k-points. Near the edges the fit misses a point that is left out of it by about 3 meV, on average.", "The bands have a gap of 2.38 eV, against a gap of 1.77 eV in r²SCAN with spin–orbit coupling.", "Within 0.3 eV of their top, the valence bands have maxima at Γ (one valley), at Γ (one valley, 0.06 eV lower) and at Γ (one valley, 0.15 eV lower).", "The highest power factor is sought among the dopings of 10¹⁷ to 10²¹ per cm³ that give the coefficient the carriers' own sign, and leave the Fermi level within 0.5 eV of the gap. At 300, 600 and 900 K it is still rising at one of those limits. At 300 K its coefficient is under 100 μV/K in size, so the carriers' own conduction of heat would leave a poor thermoelectric."]}, "run_times": {"this_property": ["r²SCAN+SOC single point with band energies, 5 runs (10 atoms, 50 k-points): from 9 s (bands at 5 k-points) to 30 s (bands at 123 k-points) on 16 vCPUs (AMD EPYC), summing to 1.8 min.", "Gaussian-process model of a hybrid's correction to the bands, 3 runs: 3 s each on 4 vCPUs (AMD EPYC), summing to 9 s.", "HSE06+SOC single point with band energies, 2 runs (10 atoms, 25 k-points, light settings): 2.8 min (bands at 20 k-points) and 3.3 min (bands at 16 k-points) on 16 vCPUs (AMD EPYC).", "BoltzTraP2, band interpolation and Boltzmann transport (10 atoms, 16 bands, 293 irreducible k-points): 11 s on 4 vCPUs (AMD EPYC).", "BoltzTraP2, band interpolation and search for valleys (10 atoms, 16 bands, 293 irreducible k-points): 5 s on 4 vCPUs (AMD EPYC).", "Together these used 2.1 vCPU-hours."]}}